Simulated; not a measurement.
{"series": "Loss of OtBu from M(OtBu) as a radical, in the gas", "what_changes": "the central atom, M", "about": "These values are gathered from the members' own records, and the series may have further members that aren't given here. A pair of members is compared in the methods that have both. The methods disagree on it if two put it in opposite orders, each by more than any stated margin, and it's otherwise too close to tell if one is within that margin. Signs are counted likewise. A percentage is null where the mean size is within the margin. Agreement between methods doesn't show that they're right.", "quantities": [{"quantity": "the reaction's enthalpy at 298 K, in kJ/mol", "methods_and_checks": [{"for": ["Li(OtBu)", "Ga(OtBu)", "In(OtBu)"], "about": "Single points, in Gaussian bases, on PBE0-D3(BJ) structures, with shared vibrational and spin–orbit terms. CCSD(T) is in a triple-zeta basis, with MP2's correction to quadruple zeta. A member may never have been made. The check that follows covers only the members that are marked as within it. On 36 measured main-group bond enthalpies (nearly all to H, halogens or alkyls, and none of them to Ga or In), ωB97M-V is off by a mean of 10 kJ/mol (3.1%), and passes the marks that were set beforehand."}, {"for": ["Cu(OtBu)", "Ag(OtBu)"], "about": "Single points, in Gaussian bases, on PBE0-D3(BJ) structures, with shared vibrational and spin–orbit terms. CCSD(T) is in a triple-zeta basis, with MP2's correction to quadruple zeta. A member may never have been made. The check that follows covers only the members that are marked as within it. On 30 measured transition metals' bond enthalpies (nearly all to F, Cl or methyl, and none of them to Zr or Hf), ωB97M-V is off by a mean of 18 kJ/mol (4.8%), and passes the marks that were set beforehand."}], "members": [{"member": "Li(OtBu)", "ωB97M-V": 383.6, "PBE0-D3(BJ)": 355.4, "r²SCAN-D4": 357.6, "ωB97M(2)": 379.5, "CCSD(T)": 389.8}, {"member": "Cu(OtBu)", "note": "The DFT code warned of Cu in CCSD(T) (reference not lowest), so that method's value is less sure.", "ωB97M-V": 259.1, "PBE0-D3(BJ)": 236.6, "r²SCAN-D4": 260.0, "ωB97M(2)": 271.3, "CCSD(T)": 282.5}, {"member": "Ag(OtBu)", "ωB97M-V": 195.4, "PBE0-D3(BJ)": 170.4, "r²SCAN-D4": 183.2, "ωB97M(2)": 195.2, "CCSD(T)": 199.3}, {"member": "Ga(OtBu)", "ωB97M-V": 399.1, "PBE0-D3(BJ)": 387.7, "r²SCAN-D4": 392.1, "ωB97M(2)": 411.2, "CCSD(T)": 409.6}, {"member": "In(OtBu)", "note": "In has a degenerate ground state, whose spin–orbit lowering (about 19 kJ/mol to first order) is treated only roughly, and may be missed in part or wholly. Every method shares that error.", "ωB97M-V": 336.4, "PBE0-D3(BJ)": 325.5, "r²SCAN-D4": 329.2, "ωB97M(2)": 347.6, "CCSD(T)": 347.0}], "agreement": {"margin": 4.0, "all methods": {"on_each_member's_sign": {"agree": 5, "disagree": 0}, "on_each_pair's_order": {"agree": 10, "disagree": 0}}, "PBE0-D3(BJ) against ωB97M-V": {"on_each_member's_sign": {"agree": 5, "disagree": 0}, "on_each_pair's_order": {"agree": 10, "disagree": 0}, "mean_difference": -19.6, "mean_absolute_difference_as_percent_of_the_mean_size": 6.2, "mean_absolute_difference_in_changes_between_members_as_percent_of_their_mean_size": 9.1}, "r²SCAN-D4 against ωB97M-V": {"on_each_member's_sign": {"agree": 5, "disagree": 0}, "on_each_pair's_order": {"agree": 10, "disagree": 0}, "mean_difference": -10.3, "mean_absolute_difference_as_percent_of_the_mean_size": 3.4, "mean_absolute_difference_in_changes_between_members_as_percent_of_their_mean_size": 11.1}, "ωB97M(2) against ωB97M-V": {"on_each_member's_sign": {"agree": 5, "disagree": 0}, "on_each_pair's_order": {"agree": 10, "disagree": 0}, "mean_difference": 6.24, "mean_absolute_difference_as_percent_of_the_mean_size": 2.5, "mean_absolute_difference_in_changes_between_members_as_percent_of_their_mean_size": 8.4}, "CCSD(T) against ωB97M-V": {"on_each_member's_sign": {"agree": 5, "disagree": 0}, "on_each_pair's_order": {"agree": 10, "disagree": 0}, "mean_difference": 10.9, "mean_absolute_difference_as_percent_of_the_mean_size": 3.5, "mean_absolute_difference_in_changes_between_members_as_percent_of_their_mean_size": 8.2}}}, {"quantity": "the length of the bond that breaks, in Å", "methods_and_checks": ["Relaxed in PBE0-D3(BJ), in the DFT code. On 33 measured gas-phase bond lengths, PBE0-D3(BJ) is off by a mean of 0.009 Å (0.5%), and passes the marks that were set beforehand."], "members": [{"member": "Li(OtBu)", "PBE0-D3(BJ)": 1.584}, {"member": "Cu(OtBu)", "PBE0-D3(BJ)": 1.772}, {"member": "Ag(OtBu)", "PBE0-D3(BJ)": 2.029}, {"member": "Ga(OtBu)", "PBE0-D3(BJ)": 1.788}, {"member": "In(OtBu)", "PBE0-D3(BJ)": 2.012}]}]}